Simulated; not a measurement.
{"formula": "Mg3Ru2", "space_group": "P4_132", "property": "surface energy and work function", "of": {"face": "(1 1 0)", "termination": "half a plane of Mg, with Mg at 0.43 Å, 2 Mg at 0.83 Å and 2 Ru at 1.22 Å beneath it as cut"}, "method": {"name": "r²SCAN on a slab", "program": "dft", "known_error": "In our r²SCAN tests, work functions were 0.2 eV too low on average and up to 0.7 (37 faces of 16 crystals), and five elements' mean surface energies within 21% of measurement; compounds' are untested."}, "notes": ["The surface stress is rough: in our test on one face of a metal, it went from 0.8 to 1.9 N/m with the mesh and the thickness.", "The cut leaves half of one plane on each side, and a face that ends in a whole plane can have very different values.", "The cut breaks 26.7 Mg–Ru (2.80 to 2.96 Å), 17.8 Mg–Mg (2.86 to 2.92 Å) and 3.0 Ru–Ru (2.54 Å) bonds per nm², for the two new faces together.", "The slab is bare and stoichiometric. A learned potential (PET-OMat) chose its cut and starting positions, from which r²SCAN relaxed it. A reconstruction may have been missed, and no other thickness was tried."], "values": {"surface_energy_J_per_m2": 1.4, "work_function_eV": 3.53, "tensile_surface_stress_averaged_over_directions_N_per_m": 1.2, "outer_atoms_move_out_from_slab_middle_A": {"Mg": 0.02}}, "structure": {"cell": {"a": 6.911}, "sites": [["Mg", "12d", 0.125, 0.2059, 0.4559], ["Ru", "8c", 0.0754, 0.0754, 0.0754]], "relaxed_in": "r²SCAN", "starting_structure": "a measured one from the Crystallography Open Database", "slab": {"atoms": 60, "thickness_A": 14.7, "surface_cell": {"a": 6.91, "b": 9.77, "gamma": 90.0}}}, "ground_state": {"method": "r²SCAN", "program": "dft", "energy_above_hull_meV_per_atom": 0, "magnetic_order": "none"}, "notes_on_the_results": {"notes": ["Another cut of this face gives 1.41 J/m², as the mean of its two sides."]}, "run_times": {"this_property": ["The learned potential PET-OMat, first guess at the structure, which DFT may not use (20 atoms): 8 s on 4 vCPUs (Intel Xeon).", "The learned potential PET-OMat, screening and relaxations of candidate slabs, 4 runs: from 51 s (at most 112 atoms, 1 face) to 2.5 min (at most 112 atoms, 7 faces) on 16 vCPUs, summing to 7.2 min.", "r²SCAN relaxation in a fixed cell, 2 runs (60 atoms, 24 k-points, cell with vacuum, 5 steps): 91 s to 2.5 min each on 16 vCPUs (AMD EPYC).", "r²SCAN single point, 2 runs (60 atoms, 48 k-points, cell with vacuum): 1.8 to 3.0 min each on 16 vCPUs.", "r²SCAN single point, 3 runs (20 atoms): from 2.8 min (640 k-points) to 8.0 min (612 k-points) on 4 vCPUs (Intel Xeon), summing to 16 min.", "r²SCAN relaxation in a fixed cell, 3 runs (cell with vacuum): from 54 s (60 atoms, 16 k-points, 6 steps) to 73 s (40 atoms, 36 k-points, 5 steps) on 16 vCPUs (AMD EPYC), summing to 3.1 min.", "r²SCAN single point, 3 runs (cell with vacuum): from 46 s to 64 s (both of those: 60 atoms, 36 k-points) on 16 vCPUs (AMD EPYC), summing to 2.8 min.", "Together these used 6.9 vCPU-hours.", "These runs were for 5 cuts of its faces together."]}}